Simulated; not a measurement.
{"series": "Rh(C2H4)2(Cp)* + O* → Rh(C2H4)2* + cyclo[CH(O)CHCHCHCH]* (Cp is cyclopentadienyl, C5H5) on Rh(111)", "what_changes": "the layer that covers the face", "about": "These values are gathered from the members' own records, and the series may have further members that aren't given here. A pair of members is compared in the methods that have both. The methods disagree on it if two put it in opposite orders, each by more than any stated margin, and it's otherwise too close to tell if one is within that margin. Signs are counted likewise. A percentage is null where the mean size is within the margin. Agreement between methods doesn't show that they're right.", "quantities": [{"quantity": "the top above the reactants, in eV", "methods_and_checks": ["Plane-wave PAW DFT. rev-vdW-DF2 made the structures and vibrations, from starts that learned potentials proposed, and r²SCAN+rVV10, optB88-vdW and RPBE are single points on those structures. optB88-vdW is close kin to rev-vdW-DF2, so their agreement shows little. RPBE has no dispersion, so it binds large fragments too weakly, to the slab and to each other. A star marks what is adsorbed. Energies are electronic, with no zero-point energy unless they say so. PET-MAD ran with D3 dispersion. A covered cell keeps its whole layer, and no barrier to getting through that is counted. Against 15 barriers of small molecules on Ru, Rh, Ir and NiAl, derived from measurements (three are those of functionals that match molecular beams, one of them RPBE), the mean absolute error was 0.41 eV (46% of the mean size) in rev-vdW-DF2, 0.50 (55%) in r²SCAN+rVV10, 0.35 (39%) in optB88-vdW and 0.16 (18%) in RPBE. On average rev-vdW-DF2 put the 7 from the gas 0.56 eV (77%) too low, the 5 splittings on the surface 0.29 eV (31%) too low and the 3 recombinations 0.28 eV (22%) too high. In rev-vdW-DF2, 29 differences between them of over 0.2 eV (0.87 on average) were 58% off, and 86% had the right sign. So rev-vdW-DF2 missed our pass mark (0.2 eV and 25%, with differences under 50% off and 85% right in sign). RPBE met it. Trends between faces are barely tested. No measured case had a halogen, a precursor or a large ligand, or was on Mo or a silicide. That check is of clean faces. Among spectators only two values were checked, water's binding among O on Ru and CO's barrier to burning among O on Rh (with 0.44 of a layer, against the measured 0.5), and the mean absolute error was 0.18 eV (20% of the mean size) in rev-vdW-DF2, 0.33 (37%) in r²SCAN+rVV10, 0.18 (21%) in optB88-vdW and 0.27 (30%) in RPBE. These are too few for a pass."], "members": [{"member": "none", "note": "On the lowest proposed path DFT couldn't converge this step's saddle, so the barrier is only an estimate, which may be too high or too low.", "rev-vdW-DF2": 0.63, "r²SCAN+rVV10": 0.47, "optB88-vdW": 0.81, "RPBE": 1.56}, {"member": "O*, 8 in the cell, or 5.1 a nm²", "note": "On the lowest proposed path DFT couldn't converge this step's saddle, so the barrier is only an estimate, which may be too high or too low.", "r²SCAN+rVV10": 1.27, "optB88-vdW": 1.45, "RPBE": 1.57}, {"member": "O*, 16 in the cell, or 10.2 a nm²", "note": "On the lowest proposed path DFT couldn't converge this step's saddle, so the barrier is only an estimate, which may be too high or too low. Its own record lists doubts.", "optB88-vdW": 1.49, "RPBE": 1.66}]}]}